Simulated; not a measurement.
{"material": "amorphous SmTaO₄ on 4H-SiC", "family": "amorphous insulators on GaN and silicon carbide", "design": {"channel": "4H-SiC", "host": "Ta", "guest": "Sm", "share": 0.5, "nitrogen": 0}, "what": "band alignment of amorphous SmTaO₄ on 4H-SiC(0001)", "method": "The line-up is the mean of 10 stacks in r²SCAN, and the insulator's edges are the median of 6 vibrating cells in dielectric-dependent PBE0. All were quenched with the learned potential PET-MAD. The channel's edges are HSE06's, with spin–orbit coupling. The code is our DFT code, but for the channel's lattice and spin–orbit shift and the permittivity, which are VASP's. The interfaces are abrupt, with no interlayer. A stack has a gap if r²SCAN gives it over 0.3 eV at its one k-point. The others are averaged in, and the barriers are unsound if they are the majority. The optical permittivity is from r²SCAN in VASP.", "check_against_measurements": {"summary": "Barriers for holes were compared with 18 photoemission values from three groups, mostly of simple oxides on GaN. A change of insulator within one group's values was 0.63 eV off, against 1.03 eV for predicting no change, but among the metal oxides alone it was hardly better than predicting no change. Barriers for electrons failed the same check (1.6 eV off, no better than no change), and oxynitrides, the interface's own dipole and the other properties are unchecked.", "properties": {"barrier for holes": {"bar": "missed, with an error in a change of 0.63 eV, where 0.5 was allowed and predicting no change gives 1.03", "least_change_taken_as_resolved": "0.65 eV"}}, "failed": {"barrier for electrons": "an error in a change of 1.63 eV, against a bar of 0.50 and 1.60 for predicting no change"}}, "known_limit": "Against 12 measured cases on GaN and SiC, ten of this method's conduction edges were within about 0.8 eV, as often high as low. MgO's was about 3 eV too low, and that of an oxide of Al and Ti 1.5 eV too high. So a change in the barrier for electrons between insulators was no better than predicting none. Where our DFT code holds a lanthanide's 4f shell in the core, it uses pslibrary's PAW files with an added f projector. That projector was set by agreement with VASP, so a repeat in VASP isn't wholly independent.", "caveats": ["The learned potential treated Sm as Y. DFT has Sm with its 4f shell in the core, so the edges leave out any 4f levels.", "By our own rule, a cell is partly crystallised if its cations' strongest Bragg peak is over half a perfect crystal's. Glassy ones have 0.15 to 0.4 of it, and some lie between.", "The hybrid's gaps of these glasses can miss those of real films by about 2 eV either way. Silica's is 9.9 eV against a measured 8.9 (Afanas'ev and Stesmans, 2000), and MgO's barriers on GaN are 2.3 eV for holes and 0.1 for electrons, against a measured 1.2 and 2.8 (Supardan and colleagues, 2019)."], "percent_of_stacks_with_a_gap": 100.0, "channel_gap_ev": 3.137, "values": {"electron_barrier_ev": 0.351, "hole_barrier_ev": 2.264, "insulator_gap_ev": 5.752, "density_g_cm3": 7.445, "optical_permittivity": 3.973}, "standard_errors_of_sampling": {"electron_barrier_ev": 0.102, "hole_barrier_ev": 0.115, "insulator_gap_ev": 0.064, "density_g_cm3": 0.095, "optical_permittivity": 0.049}, "partly_crystallised_but_counted_with_the_rest": {"stacks": "1 of 10", "cells_of_the_glass": "0 of 6"}, "definitions": "The barrier for holes is the channel's valence edge less the insulator's, and that for electrons is the insulator's conduction edge less the channel's. By our own rule, the glass's valence edge passes over one filled level for every 20 anions, which in oxides usually puts it 0.2 to 0.7 eV under the highest, and with nitrogen can put it further. Its conduction edge passes over up to as many empty levels that are spread over fewer than ten atoms.", "run_times": ["r²SCAN and HSE06 on the channel's crystal in our DFT code (8 atoms): 8 s on 16 vCPUs (Intel Xeon).", "melt, quench and vibrations of the glass with PET-MAD, 6 runs (96 atoms): 1,898 to 2,671 s each on 4 vCPUs (AMD EPYC, Intel Xeon).", "r²SCAN relaxation of the glass in our DFT code, 6 runs (96 atoms): 141 to 667 s each on 16 vCPUs (AMD EPYC, Intel Xeon).", "levels of the glass in our DFT code, once with HSE06 and twice with dielectric-dependent PBE0, 6 runs (96 atoms): 195 to 432 s each on 16 vCPUs (AMD EPYC, Intel Xeon).", "melt and quench of the insulator on the channel with PET-MAD, 10 runs (270 atoms): 697 to 2,764 s each on 16 vCPUs (AMD EPYC, Intel Xeon).", "r²SCAN relaxation of the stack in our DFT code, 10 runs (366 atoms): 215 to 384 s each on 16 vCPUs (AMD EPYC, Intel Xeon)."]}